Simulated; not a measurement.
{"formula": "MgPtTaO6", "space_group": "P4_2nm", "property": "plasma frequency and Fermi velocity", "method": {"name": "r²SCAN", "program": "The DFT code and BoltzTraP2 26.3.1", "known_error": "In our tests on 28 metals, its plasma frequencies missed the measured ones by 13% in the median and were mostly too high, most of all in the magnets Fe and FeSn, at 1.7 and 2.6 times the measured."}, "notes": ["BoltzTraP2 interpolated the bands from 660 irreducible k-points. The sums over the Fermi surface are at 300 K, without spin–orbit coupling. The plasma frequency is Drude's, unscreened. All electrons are taken to have one mean free path λ, which isn't calculated. Correlations that make electrons heavier are left out.", "These are the figures of the magnetic order that is given, and can change much with that order.", "The remaining notes are on the crystal's structure and ground state.", "Without a U, r²SCAN can turn an insulating oxide or halide with moments into a metal.", "r²SCAN can give a metal moments that are too large, or that the real one lacks, and can choose the wrong order."], "caution": "Some of these results are doubtful; see the notes after them.", "structure": {"cell": {"a": 4.663, "c": 9.233}, "sites": [["Mg", "2a", 0, 0, 0], ["Pt", "2a", 0, 0, 0.3316], ["Ta", "2a", 0, 0, 0.669], ["O", "4c", 0.1888, 0.1888, 0.4996], ["O", "4c", 0.1979, 0.1979, 0.1715], ["O", "4c", 0.2036, 0.2036, 0.8243]], "relaxed_in": "r²SCAN", "starting_structure": "a calculated one from the Alexandria database"}, "values": {"plasma_frequency_eV": 0.91, "rms_fermi_velocity_1e5_m_per_s": 1.17, "resistivity_times_mean_free_path_1e-16_ohm_m2": 74.7, "lowest_plasma_frequency_eV": 0.84, "highest_plasma_frequency_eV": 0.94, "resistivity_times_mean_free_path_along_best_axis_1e-16_ohm_m2": 68.0, "resistivity_times_mean_free_path_along_worst_axis_1e-16_ohm_m2": 92.9, "spin_polarisation_of_current_percent": -97}, "ground_state": {"method": "r²SCAN", "program": "dft", "energy_above_hull_meV_per_atom": 78, "magnetic_order": "ferromagnetic"}, "notes_on_the_results": {"notes": ["The plasma frequency is 0.94 eV in the ab plane and 0.84 along c, with a root mean square of 0.91.", "The resistivity times λ is 68.0 × 10⁻¹⁶ Ω m² in the ab plane and 92.9 along c, with a harmonic mean of 74.7.", "The mean plasma frequency is 0.10 eV for the majority spin and 0.90 eV for the minority spin, which add in squares. In these sums the two spins have 0.01 and 0.24 states per eV and atom, with root-mean-square velocities of 0.61 and 1.19 × 10⁵ m/s. With one relaxation time, the current's spin polarisation is 97%, in favour of the minority spin.", "In this method it has few carriers, whose number rests on a slight overlap of the bands, so these figures are only rough.", "The remaining notes are on the crystal's structure and ground state.", "Spin–orbit coupling takes the ground state's density of states at the Fermi level from 0.27 to 0.47 per eV per atom.", "Spin–orbit coupling takes the ground state's largest spin moment from 0.29 to 0.20 μB."]}, "run_times": {"this_property": ["r²SCAN single point with band energies, 8 runs (18 atoms, 864 k-points, spin-polarised): from 35 s (bands at 256 k-points) to 79 s (bands at 330 k-points) on 16 vCPUs (AMD EPYC), summing to 8.6 min.", "BoltzTraP2, band interpolation and Boltzmann transport, 4 runs (18 atoms): from 3 s (8 bands, 50 irreducible k-points) to 6 s (9 bands, 660 irreducible k-points) on 4 vCPUs (AMD EPYC), summing to 16 s.", "Together these used 2.3 vCPU-hours."]}}